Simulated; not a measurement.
{"step": "Ir(cyclo[CCH2CH2CHCHCH2CH2CH])* → Ir* + cyclo[CCH2CH2CHCHCH2CH2CH]*", "covered_by": "C*, 4 in the cell, or 3.9 a nm²", "face": "Ir(111)", "about": "Part of a network of reactions for the thermal atomic layer deposition of Ir on itself. The slab was cut from the crystal at rev-vdW-DF2's lattice (a = 3.859 Å), and is 11.1 Å thick, with its lowest 67% of atoms held. In rev-vdW-DF2's tests of this slab with Cl, CO and an adatom, a finer k-mesh than the energies' moved an energy of adsorption by up to 0.02 eV (1.0%), a wider cell (where the site was the same) by 0.05 eV (2.3%), and more held layers by 0.06 eV (2.9%), where the percentages are of those energies' mean size.", "method": "Plane-wave PAW DFT in our DFT code. rev-vdW-DF2 made the structures and vibrations, from starts that learned potentials proposed, and r²SCAN+rVV10, optB88-vdW and RPBE are single points on those structures. optB88-vdW is close kin to rev-vdW-DF2, so their agreement shows little. RPBE has no dispersion, so it binds large fragments too weakly, to the slab and to each other. A star marks what is adsorbed. Energies are electronic, with no zero-point energy unless they say so. PET-MAD ran with D3 dispersion. The slab is Ir96, with its lowest 64 atoms held, in a cell of 1.03 nm² by 30 Å, with a dipole correction. Its k-mesh is 2×2 shifted for structures and 3×3 shifted for energies, which are extrapolated from a Gaussian smearing of 0.2 eV. Each energy had a search for lower electronic states. rev-vdW-DF2's also tested for a magnet, and the other methods have spin only where it found one. In a bond or a structure the slab's atoms are marked (s) and the layer's (l), and z is from the slab's highest atom under the layer alone. Atoms count as bonded within 1.22 times the sum of their covalent radii plus 0.1 Å, and hollows of different stacking aren't told apart. Wavenumbers are with the slab held still, so by the reduced mass the stretch of a bond to one of its atoms is too low, by up to about half where that atom is much the lighter. The layer is held still too, so the stretch of a heavy atom's bond to one of its light atoms can be several times too low. The layer's copies are spectators, and whatever the equation names is added to them. Every structure has that same count, which stay whole on the slab but are arranged anew, and its energy is taken against the layer alone, as its own search arranged it, which needn't be the lowest way. What is added can squeeze the spectators into the rest of a small cell, which can cost more than on a wide face at this coverage. Only a metal atom that is added, bare or in a complex, may bond to spectators, and not if one of its ligands is their like. Any other bond to one counts as another species, and so as another step. Whether such a layer would form, or last at a process's temperature, isn't tested here. Each reactant and product is at its lowest found, in a cell of its own with the whole layer.", "the_layer_alone_in_rev-vdW-DF2": {"copies_by_their_bonds": {"C to 3 Ir": 4}}, "search": "The learned potential PET-MAD began 32 scans, tried tops in 128 further arrangements of the spectators, and refined the lowest. DFT tried 2 of its lowest paths, and a lower one may exist. Moves between sites, of the spectators too, are taken to be faster than the step.", "known_errors": ["Against 15 barriers of small molecules on Ru, Rh, Ir and NiAl, derived from measurements (three are those of functionals that match molecular beams, one of them RPBE), the mean absolute error was 0.41 eV (46% of the mean size) in rev-vdW-DF2, 0.50 (55%) in r²SCAN+rVV10, 0.35 (39%) in optB88-vdW and 0.16 (18%) in RPBE. On average rev-vdW-DF2 put the 7 from the gas 0.56 eV (77%) too low, the 5 splittings on the surface 0.29 eV (31%) too low and the 3 recombinations 0.28 eV (22%) too high. In rev-vdW-DF2, 29 differences between them of over 0.2 eV (0.87 on average) were 58% off, and 86% had the right sign. So rev-vdW-DF2 missed our pass mark (0.2 eV and 25%, with differences under 50% off and 85% right in sign). RPBE met it. Trends between faces are barely tested. No measured case had a halogen, a precursor or a large ligand, or was on Mo or a silicide.", "In all 26 whole reactions that were checked against tabulated enthalpies (of metal halides, carbonyls and RuO₄), all four methods put the way from the gaseous precursor to the film too far uphill, by a mean 1.6 to 1.9 eV a molecule (47% to 57% of the mean size). Their spread doesn't show this error, and how it's shared among the steps is unknown.", "That check is of clean faces. Among spectators only two values were checked, water's binding among O on Ru and CO's barrier to burning among O on Rh (with 0.44 of a layer, against the measured 0.5), and the mean absolute error was 0.18 eV (20% of the mean size) in rev-vdW-DF2, 0.33 (37%) in r²SCAN+rVV10, 0.18 (21%) in optB88-vdW and 0.27 (30%) in RPBE. These are too few for a pass.", "A lower arrangement may exist. A fragment that is no step's reactant has seldom had such a start.", "Of 161 random states and tops on covered faces, a search twice as long from another seed found one lower by over 0.1 eV for 29 (18%), by 1.12 eV at most, and only a higher one for 25. It found one for 1 of the 2 that had none.", "In 14 random cases with no spin in the narrower cells, VASP's r²SCAN+rVV10 gave the saddles' heights over their two ends within 0.008 eV of this program's on average (1.0% of their mean size), and 0.04 eV at worst."], "outcome": "The top is a saddle that was converged on DFT's forces, with a negative curvature along its mode. DFT relaxations from its two sides gave the structures before and after it. Those could stop at 0.05 eV/Å, so either may be a shelf and no true minimum. It's the highest point of a path of several stages, not all of which DFT followed.", "top_above_the_reactants_eV": {"covered": {"r²SCAN+rVV10": 2.36, "optB88-vdW": 2.29, "RPBE": 2.95}, "clean": {"rev-vdW-DF2": 1.83, "r²SCAN+rVV10": 1.95, "optB88-vdW": 1.72, "RPBE": 1.99}}, "top_above_the_products_eV": {"covered": {"r²SCAN+rVV10": 0.77, "optB88-vdW": 0.68, "RPBE": 0.78}, "clean": {"rev-vdW-DF2": 0.69, "r²SCAN+rVV10": 0.75, "optB88-vdW": 0.57, "RPBE": 0.45}}, "reaction_energy_eV": {"covered": {"rev-vdW-DF2": 1.53, "r²SCAN+rVV10": 1.58, "optB88-vdW": 1.61, "RPBE": 2.16, "range": "0.63 eV, 37% of their mean size (0.08 eV without RPBE)", "signs": "agree"}, "clean": {"rev-vdW-DF2": 1.13, "r²SCAN+rVV10": 1.2, "optB88-vdW": 1.15, "RPBE": 1.54}}, "rates": {"about": "By transition-state theory, at kT/h over the highest in free energy of the top and the two sides, with no tunnelling, diffusion or count of equivalent paths. Where two fragments meet, a constant is per site, and is to be multiplied by both coverages. The adsorbate's atoms vibrate harmonically on a rigid slab, with imaginary modes and those under 50 cm⁻¹ raised to that, which understates the entropy of what is loosely bound. They leave out the layer's own vibrations and the entropy of its arrangements.", "°C": [200, 300, 400], "forward": {"rev-vdW-DF2_zero_point_change_to_the_top_eV": -0.12, "rev-vdW-DF2_prefactor_over_the_top_at_300_°C_per_s": "3.5e+12", "log10_rate_constant_per_s": {"rev-vdW-DF2": [-9.9, -6.0, -3.2], "r²SCAN+rVV10": [-11.3, -7.1, -4.1], "optB88-vdW": [-10.5, -6.5, -3.6], "RPBE": [-17.6, -12.3, -8.6], "range": [7.7, 6.3, 5.4], "range_without_RPBE": [1.4, 1.1, 0.9]}}, "backward": {"rev-vdW-DF2_zero_point_change_to_the_top_eV": -0.08, "rev-vdW-DF2_prefactor_over_the_top_at_300_°C_per_s": "1.0e+13", "log10_rate_constant_per_s": {"rev-vdW-DF2": [6.5, 7.6, 8.5], "r²SCAN+rVV10": [5.6, 6.9, 7.9], "optB88-vdW": [6.6, 7.8, 8.6], "RPBE": [5.5, 6.8, 7.8], "range": [1.1, 1.0, 0.8], "range_without_RPBE": [1.0, 0.9, 0.7]}}}, "in_rev-vdW-DF2": {"apart": {"Ir(cyclo[CCH2CH2CHCHCH2CH2CH])*": "Ir to 3 Ir; C to 1 Ir; Ir to a spectator's C", "Ir*": "Ir to 3 Ir; Ir to a spectator's C", "cyclo[CCH2CH2CHCHCH2CH2CH]*": "C to 2 Ir; C to 1 Ir (×3)"}, "along_the_path": {"before": {"eV_against_the_top_on_the_structures_mesh": -1.05, "parting_Ir1–C13_Å": 2.09, "bonded": "Ir to 3 Ir; C to 2 Ir; C to 1 Ir (×2); Ir to a spectator's C"}, "top": {"eV_against_the_top_on_the_structures_mesh": 0.0, "parting_Ir1–C13_Å": 2.49, "bonded": "Ir to 3 Ir; C to 2 Ir; C to 1 Ir (×2); Ir to a spectator's C"}, "after": {"eV_against_the_top_on_the_structures_mesh": -0.38, "parting_Ir1–C13_Å": 3.23, "bonded": "Ir to 3 Ir; C to 2 Ir; C to 1 Ir (×3); Ir to a spectator's C"}}, "at_the_top": {"bonds_to_the_slab_Å": {"Ir1–Ir(s)": [2.51, 2.69, 2.89], "C2–Ir(s)": [2.05, 2.16], "C3–Ir(s)": [2.14], "C11–Ir(s)": [2.17]}, "own_bonds_Å": {"C2–C3": 1.48, "C3–C5": 1.53, "C5–C8": 1.53, "C8–C11": 1.52, "Ir1–C13": 2.49, "C11–C13": 1.45, "Ir1–H14": 1.91, "C13–H14": 1.17, "C13–C15": 1.5, "C2–C18": 1.52, "C15–C18": 1.55}, "bader_charge_e": -0.01, "bader_charges_e": {"Ir1": 0.16, "C2": -0.21, "C3": -0.08, "C5": 0.04, "C8": 0.04, "C11": -0.08, "C13": -0.12, "C15": 0.05, "C18": 0.04}, "work_function_eV": {"the_layer_alone": 5.92, "with_it": 4.37}, "wavenumbers_cm-1": "185i 45 102 113 133 159 161 201 219 253 270 311 375 421 442 516 562 643 649 740 777 807 822 853 898 952 959 977 1010 1019 1034 1080 1116 1152 1176 1179 1207 1227 1253 1265 1276 1298 1315 1323 1350 1387 1410 1415 1430 2195 2730 2807 2879 2882 2898 2906 2925 2958 2960 3011", "to_the_nearest_spectators_Å": ["Ir1–C(l) 1.94", "H19–C(l) 2.31", "H4–C(l) 3.43"], "structure_Å": "Ir1 0.00 0.00 2.03; C2 4.72 -0.48 1.77; C3 5.88 0.39 2.09; H4 6.75 -0.21 2.41; C5 5.60 1.44 3.16; H6 6.49 2.08 3.28; H7 5.51 0.88 4.11; C8 4.38 2.34 2.98; H9 4.08 2.75 3.97; H10 4.68 3.23 2.39; C11 3.12 1.83 2.30; H12 2.48 2.72 2.07; C13 2.30 0.71 2.69; H14 1.24 1.09 2.99; C15 2.87 -0.37 3.58; H16 3.23 0.13 4.50; H17 2.07 -1.06 3.89; C18 4.01 -1.17 2.93; H19 3.59 -2.13 2.58; H20 4.78 -1.42 3.68; Ir(s) -0.42 -1.58 -0.10; Ir(s) -1.81 0.89 -0.03; Ir(s) 0.92 0.86 -0.14; Ir(s) 4.98 -1.48 0.00; Ir(s) 3.55 0.77 0.45; Ir(s) 6.31 0.87 0.04; C(l) -1.64 -0.66 1.22; C(l) 2.13 -3.08 1.07; C(l) 7.71 -3.23 1.10"}}, "run_times": ["a search for a fragment's layers with the learned potential PET-MAD (116 atoms): 1,825 s on 16 vCPUs (AMD EPYC).", "anneals by molecular dynamics, and relaxations with a learned potential, and not DFT (100 atoms): 67 s on one shared H100.", "relaxations with a learned potential, and not DFT (100 atoms): 1 s on one shared H100.", "rev-vdW-DF2 relaxation of a slab in our DFT code, 5 runs (100 atoms): 61 to 106 s each on 16 vCPUs (AMD EPYC).", "rev-vdW-DF2 single point on a slab in our DFT code, with a search for lower electronic states, 4 runs (100 to 120 atoms): 62 to 1,109 s each on 16 vCPUs (AMD EPYC, Intel Xeon).", "a search for a fragment's poses with the learned potential PET-MAD (116 atoms): 999 s on 16 vCPUs (AMD EPYC).", "a search for a step's saddles with the learned potential PET-MAD, 2 runs (116 to 120 atoms): 2,913 to 3,794 s each on 16 vCPUs (AMD EPYC).", "a search for a fragment's poses among spectators with the learned potential PET-MAD (120 atoms): 428 s on 16 vCPUs (AMD EPYC).", "rev-vdW-DF2 search for a saddle and its ends in our DFT code, with the learned potential PET-MAD choosing the steps (120 atoms): 2,605 s on 16 vCPUs (AMD EPYC).", "r²SCAN+rVV10 single point on a slab in our DFT code, with a search for lower electronic states, 2 runs (100 to 120 atoms): 343 to 344 s each on 16 vCPUs (AMD EPYC).", "optB88-vdW single point on a slab in our DFT code, with a search for lower electronic states, 2 runs (100 to 120 atoms): 98 to 109 s each on 16 vCPUs (AMD EPYC).", "RPBE single point on a slab in our DFT code, with a search for lower electronic states, 2 runs (100 to 120 atoms): 64 to 258 s each on 16 vCPUs (AMD EPYC, Intel Xeon).", "rev-vdW-DF2 force constants of an adsorbate by finite differences in our DFT code, 4 runs (120 atoms): 697 to 1,824 s each on 16 vCPUs (AMD EPYC, Intel Xeon)."]}